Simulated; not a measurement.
{"formula": "Gd10C4Cl17", "space_group": "P-1", "property": "relaxed structure and formation energy", "method": {"name": "r²SCAN+rVV10", "program": "dft", "known_error": "On compounds with a large volume per atom in our tests, it missed measured formation enthalpies by 0.06 eV per atom and volumes by 1.7% on average. Its competing phases and elements may have used any of our builds. Put on one zero, their energies agreed within 0.13 meV per atom in nine of ten, but about one magnetic run in fifty ended in another state."}, "notes": ["A learned potential took the relaxation's first steps, and DFT finished it. No distortion of lower symmetry was looked for, except any that an order of spins or orbitals brings, so the crystal may be unstable against one.", "The hull is built from a list of measured and predicted phases of these elements, in the same method. Most of those were relaxed by a learned potential and then loosely by DFT, which in a few left the potential's cell as it was.", "A label such as Gd1 counts that element's sites, in the structure's order.", "Our list of phases has no other structure of this formula, so none was compared.", "Its gap is called direct or indirect in the zone of the magnetic cell, which is twice as large as the crystal's primitive cell and folds its bands.", "r²SCAN+rVV10 can choose the wrong magnetic order, or give one to a crystal that really has none."], "caution": "Some of these results are doubtful; see the notes after them.", "structure": {"cell": {"a": 8.486, "b": 9.148, "c": 11.427, "alpha": 104.58, "beta": 96.06, "gamma": 111.36}, "sites": [["Gd", "2i", 0.0758, 0.9195, 0.7667], ["Gd", "2i", 0.2008, 0.5895, 0.8062], ["Gd", "2i", 0.3485, 0.0144, 0.0616], ["Gd", "2i", 0.4063, 0.8667, 0.6343], ["Gd", "2i", 0.4938, 0.2866, 0.8419], ["C", "2i", 0.3237, 0.859, 0.8357], ["C", "2i", 0.3946, 0.029, 0.842], ["Cl", "1a", 0, 0, 0], ["Cl", "2i", 0.1079, 0.4048, 0.2535], ["Cl", "2i", 0.0971, 0.8458, 0.5318], ["Cl", "2i", 0.159, 0.2542, 0.7859], ["Cl", "2i", 0.1821, 0.677, 0.0573], ["Cl", "2i", 0.261, 0.0873, 0.2922], ["Cl", "2i", 0.2975, 0.5366, 0.5905], ["Cl", "2i", 0.4524, 0.367, 0.0904], ["Cl", "2i", 0.4658, 0.8117, 0.3907]], "relaxed_in": "r²SCAN+rVV10", "before_relaxation": {"source": "a calculated one from the Open Quantum Materials Database", "space_group": "P-1", "cell": {"a": 8.558, "b": 9.265, "c": 11.6, "alpha": 104.98, "beta": 95.79, "gamma": 109.8}, "sites": [["Gd", "2i", 0.0836, 0.9271, 0.772], ["Gd", "2i", 0.214, 0.6008, 0.8086], ["Gd", "2i", 0.3454, 0.0111, 0.062], ["Gd", "2i", 0.4119, 0.8706, 0.6388], ["Gd", "2i", 0.4899, 0.2819, 0.8423], ["C", "2i", 0.3308, 0.8648, 0.8399], ["C", "2i", 0.3994, 0.0307, 0.8455], ["Cl", "1a", 0, 0, 0], ["Cl", "2i", 0.0891, 0.3912, 0.2511], ["Cl", "2i", 0.1056, 0.8512, 0.5414], ["Cl", "2i", 0.1632, 0.258, 0.7855], ["Cl", "2i", 0.1897, 0.6799, 0.0558], ["Cl", "2i", 0.2598, 0.0887, 0.2901], ["Cl", "2i", 0.3015, 0.5466, 0.5933], ["Cl", "2i", 0.4503, 0.3699, 0.0893], ["Cl", "2i", 0.4657, 0.8155, 0.3884]]}}, "values": {"formation_energy_eV_per_atom": -2.18, "energy_above_hull_meV_per_atom": 0, "cohesive_energy_eV_per_atom": 5.28, "band_gap_eV": 1.01, "gap_is_direct": true, "least_direct_gap_eV": 1.01, "density_g_per_cm3": 4.73, "volume_Å3_per_atom": 25.17, "magnetic_order": "antiferromagnetic", "kind_of_order_is_decided_in_this_method": true, "net_moment_μB_per_formula_unit": 0.0, "dimensions_of_bonding": 3, "is_polar": false, "nearest_neighbours_Å": {"C–C": 1.43, "Gd–C": 2.2, "Gd–Cl": 2.64}, "neighbours": {"Gd1 and Gd4": "2 C at 2.46 to 2.50 Å and 5 Cl at 2.64 to 2.84 Å", "Gd2 and Gd5": "1 C at 2.20 to 2.22 Å and 5 Cl at 2.66 to 2.91 Å [GdCCl₅ octahedron, uneven bonds, angles 75 to 110°]", "Gd3": "4 C at 2.54 to 2.61 Å, 4 Cl at 2.80 to 2.94 Å and 1 Gd at 3.12 Å", "C1": "1 C at 1.43 Å and 5 Gd at 2.22 to 2.60 Å", "C2": "1 C at 1.43 Å and 5 Gd (1 at 2.20 and 4 at 2.48 to 2.61 Å)", "Cl1": "4 Gd (2 at 2.79 and 2 at 2.91 Å)", "Cl2, Cl3 and Cl7": "2 Gd at 2.64 to 2.74 Å (81 to 86° apart)", "Cl4 and Cl5": "3 Gd at 2.73 to 2.90 Å", "Cl6 and Cl9": "3 Gd at 2.68 to 2.84 Å", "Cl8": "4 Gd at 2.84 to 2.94 Å"}, "lowest_mixture_of_other_formulas": [{"formula": "Gd5C2Cl9", "space_group": "P2_1/c", "share_of_atoms": 0.811, "formation_energy_eV_per_atom": -2.201, "structure_is_from": "the Materials Project"}, {"formula": "Gd3CCl5", "space_group": "C2/c", "share_of_atoms": 0.124, "formation_energy_eV_per_atom": -2.191, "structure_is_by_analogy": true}, {"formula": "Gd6C3Cl5", "space_group": "C2/m", "share_of_atoms": 0.065, "formation_energy_eV_per_atom": -1.663}], "energy_above_that_mixture_meV_per_atom": -15}, "notes_on_the_results": {"notes": ["Through its 1 to 4 C and 4 to 5 Cl, each Gd shares faces with 0 to 3 Gd, edges with 4 to 7 Gd, and corners with 1 to 3 Gd.", "The formation energy is relative to ferromagnetic hcp Gd, graphite and Cl₂ molecules.", "The relaxed crystal is itself among the listed phases, one from OQMD.", "In rougher runs, whose k-points may differ, another magnetic order lies only 2.4 meV per Gd above the one that is given, and has a gap in r²SCAN+rVV10 that is about 0.3 eV narrower.", "At its size, the gap in r²SCAN+rVV10 is typically 20 to 40% too narrow, by our tests, and can be under half the real one."]}, "run_times": {"relaxation_and_ground_state": ["The learned potential PET-OMat, first guess at the structure, which DFT may not use (31 atoms): 10 s on 4 vCPUs (AMD EPYC).", "r²SCAN+rVV10 single point, 70 runs (spin-polarised): from 24 s (62 atoms, 18 k-points, light settings) to 2.5 min (62 atoms, 32 k-points) on 16 vCPUs (AMD EPYC), summing to 56 min.", "r²SCAN+rVV10 relaxation (31 atoms, 36 k-points, spin-polarised, 8 steps): 2.1 min on 16 vCPUs (AMD EPYC).", "r²SCAN+rVV10 single point with band energies, 3 runs (62 atoms, 32 k-points, spin-polarised): from 2.6 min (bands at 31 k-points) to 5.2 min (bands at 80 k-points) on 16 vCPUs (AMD EPYC), summing to 11 min.", "Together these used 18 vCPU-hours."]}}